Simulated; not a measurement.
{"formula": "Sc5NbN6", "space_group": "C2/m", "property": "band gap", "method": {"name": "HSE06, without phonons or spin–orbit coupling", "program": "dft", "known_error": "In our tests HSE06 closed several narrow gaps, of up to 0.3 eV, and an optical one of 0.75 eV. A zero can also be false where the real crystal has a lower symmetry."}, "notes": ["The calculation keeps the crystal's symmetry, so it could miss a gap that needs orbitals or charges to order, or atoms to pair."], "values": {"band_gap_eV": 0.0}, "structure": {"cell": {"a": 5.471, "b": 9.471, "c": 5.47, "beta": 109.46}, "sites": [["Sc", "2a", 0, 0, 0], ["Sc", "4g", 0, 0.3324, 0], ["Sc", "4h", 0, 0.1667, 0.5], ["Nb", "2d", 0, 0.5, 0.5], ["N", "4i", 0.256, 0, 0.7459], ["N", "8j", 0.2451, 0.3368, 0.7452]], "relaxed_in": "r²SCAN", "starting_structure": "a calculated one from the Alexandria database"}, "ground_state": {"method": "r²SCAN", "program": "dft", "energy_above_hull_meV_per_atom": 23, "band_gap_eV": 0.0, "magnetic_order": "none"}, "run_times": {"this_property": ["HSE06 single point with band energies (12 atoms, 5×5×5 k-mesh, bands at 10 k-points): 88 s on 16 vCPUs (AMD EPYC).", "HSE06 single point (12 atoms, 5×5×5 k-mesh): 33 s on 16 vCPUs (AMD EPYC).", "Together these used 32 vCPU-minutes."]}}